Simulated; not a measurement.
{"formula": "WS1.778Se0.222", "space_group": "P6_3/mmc", "property": "random alloy", "of": {"alloy": "W(S1-xSex)2", "x": 0.111}, "method": {"name": "r²SCAN+rVV10 on a special quasirandom cell of 108 atoms, at 0 K and without the entropy of mixing; the gap is HSE06's without spin–orbit coupling, self-consistent on one k-point, plus what a dense mesh adds in the end members, and with degenerate band edges averaged", "program": "The DFT code, and icet 4.0 for the arrangement", "known_error": "In our tests on 150 semiconductors to which it gave 1 to 4 eV, HSE06 missed the measured gap by 0.3 eV on average, and was up to about 1 eV too narrow in ionic ones; in 15 alloys, mostly of tetrahedral semiconductors, its bowing was 0.2 eV off on average."}, "notes": ["The gap with spin–orbit coupling is HSE06's, less the 0.05 eV that the coupling takes from the end members' gaps in r²SCAN+rVV10, in proportion.", "The distances are means over each shared site's 3 nearest atoms.", "The formation energy is relative to bcc W, orthorhombic S₈ and trigonal Se.", "Our list of phases has no other structure of this formula, so none was compared.", "Coordinates of k are in the reciprocal axes of the conventional cell."], "values": {"band_gap_eV": 1.57, "band_gap_with_spin_orbit_eV": 1.52, "gap_type": "indirect", "valence_top_at": "Γ", "conduction_bottom_at": "near k = (0.17, 0.17, 0)", "least_direct_gap_at_the_points_calculated_eV": 2.2, "gaps_to_the_conduction_edge_at_other_points_eV": {"K": 1.69}, "bowing_at_this_x_eV": -0.02, "end_members_gaps_in_this_structure_eV": {"WS2": 1.57, "WSe2": 1.51}, "mixing_energy_meV_per_atom": 1.1, "interaction_parameter_eV_per_shared_site": 0.016, "formation_energy_eV_per_atom": -0.882, "density_g_per_cm3": 7.76, "volume_Å3_per_atom": 18.44, "volume_above_vegards_law_percent": 0.3, "mean_nearest_neighbour_distances_Å": {"W–S": 2.41, "W–Se": 2.53}}, "structure": {"cell": {"a": 3.183, "c": 12.608}, "sites": [["W", "2c", "1/3", "2/3", 0.25], [{"S": 0.889, "Se": 0.111}, "4f", "1/3", "2/3", 0.6251]], "relaxed_in": "r²SCAN+rVV10", "starting_structure": "one between the relaxed WS2 and WSe2, both begun in the structure of WS2, which is a measured one from the Crystallography Open Database"}, "ground_state": {"method": "r²SCAN+rVV10", "program": "dft", "energy_above_hull_meV_per_atom": 1}, "notes_on_the_results": {"notes": ["The structure is the supercell's average, in WS2's symmetry, and the atoms lie up to 0.17 Å from its sites. A learned potential took the relaxation's first steps, and DFT finished it."]}, "run_times": {"this_property": ["r²SCAN+rVV10 single point, 5 runs (6 atoms): from 3 s (72 k-points) to 26 s (98 k-points, spin-polarised) on 4 vCPUs, summing to 63 s.", "r²SCAN+rVV10 relaxation, 5 runs (6 atoms): from 14 s (98 k-points, 2 steps) to 48 s (98 k-points, 11 steps) on 4 vCPUs, summing to 2.6 min.", "r²SCAN+rVV10 relaxation (108 atoms, 2×2×2 k-mesh, 5 steps): 11 min on 16 vCPUs (AMD EPYC).", "r²SCAN+rVV10 single point with band energies, 7 runs (6 atoms): from 7 s (98 k-points, bands at 79 k-points) to 13 s (98 k-points, bands at 70 k-points) on 4 vCPUs, summing to 66 s.", "r²SCAN+rVV10 single point with band energies (108 atoms, 1 k-point, bands at 5 k-points): 3.0 min on 16 vCPUs (AMD EPYC).", "r²SCAN+rVV10+SOC single point with band energies, 3 runs (6 atoms): from 15 s (72 k-points, bands at 10 k-points) to 47 s (18 k-points, bands at 3 k-points) on 4 vCPUs, summing to 87 s.", "The learned potential PET-MAD, first guess at the structure, which DFT may not use (6 atoms): 12 s on 4 vCPUs (Intel Xeon).", "The learned potential PET-MAD, relaxations of the shaken end members, with the choice of their supercell (108 atoms): 31 s on 4 vCPUs (Intel Xeon).", "HSE06 single point with band energies, 4 runs (6 atoms, bands at 3 k-points): from 12 s to 66 s (both of those: 18 k-points) on 16 vCPUs (AMD EPYC), summing to 2.0 min.", "icet and the learned potential PET-MAD, search for a special quasirandom structure, and its relaxation to start DFT from (108 atoms): 33 s on 4 vCPUs (Intel Xeon).", "HSE06 single point with unfolded bands (108 atoms, 1 k-point, bands at 3 k-points): 35 min on 16 vCPUs (AMD EPYC).", "Together these used 14 vCPU-hours.", "Of these, the runs added for a random alloy's supercell used 14 vCPU-hours.", "Its runs, timed or not, include those on its pure end members."]}}